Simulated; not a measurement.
{"formula": "Sr3AlV2O9", "space_group": "P-3m1", "property": "electric field gradients and quadrupole couplings", "method": {"name": "r²SCAN+U (U = 1 eV on V)", "program": "dft", "known_error": "In our tests on 74 crystals, none a known magnet or with a U, 83 quadrupole couplings lay typically 10% from the measured ones, but small ones can be far off, and in four salts with nearly degenerate d orbitals Fe's Mössbauer splittings were mostly 1.6 to 3 times too large."}, "notes": ["The gradients are for atoms at rest. Vzz is the tensor's principal value of largest size. A coupling is the size of eQVzz/h, for the isotope's tabulated quadrupole moment Q (Stone, IAEA, INDC(NDS)-0833, 2021). A site's number counts its element's sites in the structure's order.", "The gradients are those of the magnetic state, whose order, uneven filling of the orbitals or slight distortion can give a site a gradient or an asymmetry that the structure's symmetry forbids. Where it makes a site's atoms differ, the largest is given. An NQR line leaves out the hyperfine field of that order, which would split it.", "The remaining notes are on the crystal's structure and ground state.", "r²SCAN+U can choose the wrong magnetic order, or give one to a crystal that really has none.", "A U can give moments to a compound with one d electron that really has none, as it does the metal SrVO₃, and VO₂, whose ions really pair."], "caution": "Some of these results are doubtful; see the notes after them.", "values": {"sites": {"Sr1": {"Vzz_1e21_V_per_m2": -0.48, "asymmetry": 0.0, "isotope": "87Sr", "quadrupole_coupling_size_MHz": 3.55, "highest_NQR_line_MHz": 0.591}, "Sr2": {"Vzz_1e21_V_per_m2": 0.46, "asymmetry": 0.0, "isotope": "87Sr", "quadrupole_coupling_size_MHz": 3.37, "highest_NQR_line_MHz": 0.561}, "Al": {"Vzz_1e21_V_per_m2": 0.01}, "V": {"Vzz_1e21_V_per_m2": null}, "O1": {"Vzz_1e21_V_per_m2": 4.15, "asymmetry": 0.03, "isotope": "17O", "quadrupole_coupling_size_MHz": 2.57, "highest_NQR_line_MHz": 0.77}, "O2": {"Vzz_1e21_V_per_m2": 4.2, "asymmetry": 0.04, "isotope": "17O", "quadrupole_coupling_size_MHz": 2.6, "highest_NQR_line_MHz": 0.78}}}, "structure": {"cell": {"a": 5.385, "c": 6.611}, "sites": [["Sr", "1a", 0, 0, 0], ["Sr", "2d", "1/3", "2/3", 0.3324], ["Al", "1b", 0, 0, 0.5], ["V", "2d", "1/3", "2/3", 0.8253], ["O", "3e", 0.5, 0, 0], ["O", "6i", 0.1671, 0.8329, 0.6671]], "relaxed_in": "r²SCAN+U (U = 1 eV on V)", "starting_structure": "a calculated one from the Alexandria database"}, "ground_state": {"method": "r²SCAN+U", "program": "dft", "energy_above_hull_meV_per_atom": 56, "magnetic_order": "ferromagnetic", "kind_of_order_is_decided_in_this_method": false}, "notes_on_the_results": {"notes": ["In 10²¹ V/m², Vzz comes out as +0.74 (asymmetry 0.00) at V. That isn't given as a value, since it changes much with the k-points.", "By Löwdin's projections, Al's p orbital along the axis of Vzz holds 0.45 electrons, and the two across it 0.45 each on average. These counts move charge from anions to cations, so they compare only between sites with like neighbours, and to about 0.03 electron. In our tests an imbalance of under 0.2 electron followed the gradient poorly.", "At Sr1, Sr2, O1 and O2, a coarser mesh of k-points may change the gradient by up to a quarter, or by 0.04 × 10²¹ V/m² where it is small.", "At Al the asymmetry comes out as 0.00, with Vzz along c, and 27Al's coupling and highest NQR line as 0.02 and 0.006 MHz. Only Vzz is given as a value, and it shows only that the gradient is near zero, since in a metal so small a one may be mostly the k-mesh's noise.", "The remaining notes are on the crystal's structure and ground state.", "The magnetic order is undecided, since the lowest states are too close to rank with confidence.", "The V ions lie on a symmetry axis and, by a rough count from the net moment, may have their d level partly filled, and no run started from a Jahn–Teller distortion that alternates from ion to ion. So r²SCAN+U could have missed a gap that needs such a distortion, or an order of the orbitals or charges.", "The electrons with a U may settle in several states, and this is the lowest that a search found in this cell.", "The ground state's Fermi level lies about 0.5 eV above a gap of about 1.0 eV, with 1 electron between them for every 15 atoms.", "The crystal comes out as a metal with its U, which suits insulators: a U favours moments, and an order of charges or orbitals that would open a gap can be missed."]}, "run_times": {"this_property": ["r²SCAN+U single point with electric field gradients, 2 runs (15 atoms, spin-polarised): 18 s (486 k-points) and 35 s (1,152 k-points) on 16 vCPUs (AMD EPYC).", "r²SCAN+U single point (15 atoms, 1,152 k-points, spin-polarised): 29 s on 16 vCPUs (AMD EPYC).", "Together these used 22 vCPU-minutes."]}}